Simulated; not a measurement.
{"material": "A free film of non-polar orthorhombic (Pbcn) HfO2 with (100) faces, 6 layers of cations thick, at its crystal's own lattice, with 1 × (O replaced by 2 F) on each face of the cell", "series": ["A free film of non-polar orthorhombic (Pbcn) HfO2 with (100) faces, 6 layers of cations thick, at its crystal's own lattice, with both faces ended alike. What changes is the ending.", "A free film of HfO2 with faces that come from the fluorite cube's {100}, 6 layers of cations thick, at its crystal's own lattice, with 1 × (O replaced by 2 F) on each face of the cell. What changes is the phase and its face.", "A free film of a compound in the phase non-polar orthorhombic (Pbcn) with (100) faces, 6 layers of cations thick, at its crystal's own lattice, with 1 × (O replaced by 2 F) on each face of the cell. What changes is the compound."], "method": "Plane-wave PAW DFT in VASP 6.6.1, with static nuclei and a 600 eV cutoff, on a neutral periodic film of Hf12O22F4 with 14 Å of vacuum and a dipole correction. It was cut from the crystal's r²SCAN+rVV10 structure (indexed on a cell of 4.899, 5.708 and 5.204 Å at 90.0°, 90.0° and 90.0°), with a face of 5.204 × 5.708 Å at 90.0°. Energies are on a 2×2 k-mesh that is shifted off Γ. Levels are on a 2×2 one with Γ, which can miss a band's edge, and so are HSE06's energies, as differences from r²SCAN+rVV10's. One-shot HSE06 is HSE06's energy and levels on r²SCAN+rVV10's orbitals, without self-consistency. There is no vibrational energy, substrate or electrode. The learned potential PET-MAD, with an electrostatic term of ours, relaxed 572 arrangements of a face on 2 cuts of the crystal, with the inside held, and then 58 whole films. It also relaxed 5 starts made from the forms that like films take at another thickness or strain, in a smaller cell or in a like compound. With steps from PET-MAD, r²SCAN+rVV10 relaxed 4 structures, and this is the lowest that keeps the phase. The others ended +0.07, +0.35 and +0.47 eV from it. No larger cell was searched, and no other phase unless this film or a like one fell into it. Every atom was free, with no symmetry. The other functionals' values are single points on that structure and on its crystal's. By our own marks, a film keeps its phase if at most a twentieth of its middle layers' bonds break, as few are new, and as vectors they lie within 0.35 Å of the crystal's on average. A bond that moves by over 1.2 Å counts as broken.", "known_errors": ["We have no measured energy for this sort of ending.", "The crystals' ionisation energies in HSE06, one-shot or self-consistent, against 9 from photoemission on oxides and GaN: 7% off on average (our mark is 10%), and 3 are too large in size; the changes between them are 71% off (mark 50%), and 24 of 27 go the right way. This missed our marks.", "A search with twice the effort, from another seed, found a lower form, by over 0.02 J/m², in 3 of 34 films with an ending or moved ions that keep their phase. The largest gain was 0.09 J/m², or 8% of their mean surface energy.", "The records give the forms so found, but a film with no such start may have missed as much.", "In PBEsol, Quantum ESPRESSO's energies for each area differ from VASP's by 1.1% on average, in 82 of our bare films.", "On average over the 348 of our bare HfO2 films that had both, one-shot HSE06 differs from self-consistent HSE06 by 0.3% in the energy for each area, +0.05 eV (+0.6%) in the ionisation energy and +0.13 eV (+2.5%) in the gap.", "Another code, our DFT code, with its own PAW files, puts the polar, antipolar and tetragonal crystals' r²SCAN+rVV10 energies over the monoclinic's within 2.1 meV per cation of VASP's, and within 3.5%."], "doubts": ["It was cut through a plane of cations, which left at least one face grooved or stepped, with its outer plane only partly filled. Its layers here are equal groups of cations in order of their heights as cut, and one may span two planes.", "Some of these results are doubtful; see the notes after them."], "thickness_at_the_crystal's_density_nm": 1.47, "r²SCAN+rVV10_phase": "Of the 42 bonds that its middle has as cut, it has broken 0, and it has made 0 new. As vectors they lie 0.05 Å from the crystal's. The coordination there is 5.9. So it keeps its phase.", "energies": {"about": "The film's energy over that of its crystal and the gases, for the area of its two faces, so it's their mean. The cell takes up 4 HF and gives off 2 H2O, as free molecules at 0 K.", "surface_energy_J_per_m2": {"r²SCAN+rVV10": 0.609, "r²SCAN": 0.392, "PBEsol": 0.344, "LDA": 0.445, "one-shot HSE06": 0.306, "HSE06": 0.299, "spread_as_percent_of_the_main_value": 51}, "the_compound's_usual_phase": "monoclinic (P2₁/c)", "the_film's_energy_over_that_phase's_crystal_and_the_gases_meV_per_cation": {"r²SCAN+rVV10": 308.7, "r²SCAN": 214.0, "PBEsol": 239.6, "LDA": 322.5, "one-shot HSE06": 160.0, "HSE06": 158.1}, "its_own_crystal's_part_of_that_meV_per_cation": {"r²SCAN+rVV10": 120.4, "r²SCAN": 92.7, "PBEsol": 133.1, "LDA": 184.9, "one-shot HSE06": 65.4, "HSE06": 65.5}, "coverage": "3.37 × (O replaced by 2 F) per nm²", "energy_of_the_change_from_the_bare_film_eV": {"for": "each (O replaced by 2 F)", "r²SCAN+rVV10": -3.222, "r²SCAN": -3.195, "PBEsol": -2.942, "LDA": -3.115, "one-shot HSE06": -3.045, "HSE06": -3.043, "methods_agree_on_the_sign": "yes"}}, "r²SCAN+rVV10_stress": {"about": "The film's stress beyond its crystal's, as the mean of its two faces. It's positive where a face would shrink, and x is along the cell's first axis.", "surface_stress_N_per_m": {"xx": -3.04, "yy": -0.23, "xy": -0.16}}, "levels_eV": {"the_top's_vacuum_over_the_bottom's": {"r²SCAN+rVV10": 0.0, "r²SCAN": 0.0, "PBEsol": 0.0, "LDA": 0.0, "HSE06": 0.0}, "about_the_edges": "Against the vacuum beside each face. The film's own edges are its last filled and first empty levels, wherever in the film they lie. The crystal's edges are those of the bulk, placed by the mean potential at the middle layers' cations, so they leave out surface states and confinement.", "the_film's_own_edges": {"r²SCAN+rVV10": {"top": {"ionisation_energy": 8.75, "electron_affinity": 3.44}, "bottom": {"ionisation_energy": 8.75, "electron_affinity": 3.44}, "gap": 5.31}, "one-shot HSE06": {"top": {"ionisation_energy": 9.51, "electron_affinity": 2.96}, "bottom": {"ionisation_energy": 9.51, "electron_affinity": 2.96}, "gap": 6.55}, "HSE06": {"top": {"ionisation_energy": 9.58, "electron_affinity": 3.14}, "bottom": {"ionisation_energy": 9.58, "electron_affinity": 3.14}, "gap": 6.44}}, "the_crystal's_edges": {"r²SCAN+rVV10": {"top": {"ionisation_energy": 8.87, "electron_affinity": 3.48}, "bottom": {"ionisation_energy": 8.87, "electron_affinity": 3.48}, "gap": 5.38}, "one-shot HSE06": {"top": {"ionisation_energy": 9.6, "electron_affinity": 3.01}, "bottom": {"ionisation_energy": 9.6, "electron_affinity": 3.01}, "gap": 6.59}, "HSE06": {"top": {"ionisation_energy": 9.68, "electron_affinity": 3.2}, "bottom": {"ionisation_energy": 9.68, "electron_affinity": 3.2}, "gap": 6.48}}, "change_in_the_crystal's_ionisation_energy_from_the_bare_film_as_the_faces'_mean": {"r²SCAN+rVV10": 0.74, "one-shot HSE06": 0.73, "HSE06": 0.81, "methods_agree_on_the_sign": "yes"}}, "r²SCAN+rVV10_structure": {"about": "Coordinations are Hoppe's effective ones, with their weighted bond lengths. An anion's charge is Bader's, with its hydrogens'. A face's anions are those down to 1.2 Å under its outer layer of cations.", "space_group_within_0.05_A": "P-1", "its_cut_leaves_two_like_faces": true, "the_crystal": {"coordination": 5.9, "bond_A": 2.081, "bader_charge_e": 2.67, "anions": ["8 O on 3 cations at 2.09 Å, -1.33 e"]}, "layers_of_cations_from_the_top": {"coordination": [5.3, 5.7, 5.9, 5.9, 5.7, 5.3], "bond_A": [2.026, 2.074, 2.08, 2.08, 2.074, 2.026], "bader_charge_e": [2.65, 2.65, 2.67, 2.67, 2.65, 2.65]}, "each_face's_anions_and_any_foreign_ones_inside": {"top": ["1 F on 1 cation at 1.90 Å, -0.68 e", "1 F on 2 cations at 2.10 Å, -0.76 e", "1 O on 2 cations at 1.95 Å, -1.23 e", "2 O on 3 cations at 2.07 Å, -1.28 e"], "bottom": ["1 F on 1 cation at 1.90 Å, -0.68 e", "1 F on 2 cations at 2.10 Å, -0.76 e", "1 O on 2 cations at 1.95 Å, -1.23 e", "2 O on 3 cations at 2.07 Å, -1.28 e"]}, "cell_A": [[5.204, 0.0, 0.0], [0.0, 5.708, 0.0], [0.0, 0.0, 31.7]], "fractional_positions": {"F": "0.2742 0.7551 0.7799; 0.6411 0.9151 0.6959; 0.3595 0.0858 0.3041; 0.7261 0.2454 0.2201", "Hf": "0.3041 0.7648 0.7203; 0.2460 0.3081 0.6588; 0.7525 0.6613 0.6516; 0.2518 0.8223 0.5773; 0.7456 0.1746 0.5771; 0.2493 0.3227 0.5003; 0.7513 0.6783 0.4997; 0.2550 0.8264 0.4229; 0.7488 0.1787 0.4227; 0.2481 0.3397 0.3484; 0.7546 0.6928 0.3412; 0.6965 0.2361 0.2797", "O": "0.1625 0.0524 0.6969; 0.5106 0.4853 0.6945; 0.0355 0.5730 0.6925; 0.9169 0.3781 0.6221; 0.4199 0.5975 0.6178; 0.4256 0.1020 0.6134; 0.9226 0.8895 0.6115; 0.0767 0.1069 0.5425; 0.5773 0.8957 0.5420; 0.0758 0.6048 0.5352; 0.5787 0.3940 0.5347; 0.4219 0.6070 0.4653; 0.9248 0.3962 0.4648; 0.4233 0.1053 0.4580; 0.9240 0.8941 0.4575; 0.0780 0.1115 0.3885; 0.5750 0.8989 0.3866; 0.5807 0.4035 0.3822; 0.0837 0.6229 0.3779; 0.9651 0.4280 0.3075; 0.4901 0.5156 0.3055; 0.8382 0.9485 0.3031"}}, "notes_on_the_results": {"doubts": ["It lies on another cut of the crystal than the one that breaks the fewest bonds, on which it ended higher or left its phase. Like films may lie on either cut, and a difference between them can be mainly due to that.", "The bare film that its change counts from lies on another cut of the crystal, so that change includes rearranging the film from one cut to the other.", "The bare film that its change counts from is only metastable, 0.37 J/m² over one that has left the phase, in r²SCAN+rVV10."]}, "run_times": ["a crystal's r²SCAN+rVV10 relaxation in VASP, with steps from PET-MAD, 2 runs (12 atoms): 415 to 473 s each on 16 vCPUs (AMD EPYC).", "a search of the faces with the learned potential PET-MAD, 6 runs (36 to 38 atoms): 85 to 333 s each on 16 vCPUs (AMD EPYC).", "a film's r²SCAN+rVV10 relaxation in VASP, with steps from PET-MAD, 8 runs (36 to 38 atoms): 513 to 1,183 s each on 16 vCPUs (AMD EPYC, Intel Xeon).", "relaxations with the learned potential PET-MAD, 7 runs (36 to 38 atoms): 17 to 84 s each on 8 vCPUs (AMD EPYC, Intel Xeon).", "a film's single points in VASP, in r²SCAN+rVV10, r²SCAN, PBEsol and the LDA, with Bader's charges by critic2, 2 runs (36 to 38 atoms): 538 to 642 s each on 16 vCPUs (AMD EPYC, Intel Xeon).", "a film's one-shot HSE06 single point in VASP, after one in r²SCAN+rVV10, 2 runs (36 to 38 atoms): 400 to 456 s each on 16 vCPUs (AMD EPYC).", "a film's HSE06 single point in VASP, after one in r²SCAN+rVV10, 2 runs (36 to 38 atoms): 1,228 to 1,561 s each on 32 vCPUs (AMD EPYC, Intel Xeon).", "a crystal's single points in VASP, in r²SCAN+rVV10, r²SCAN, PBEsol and the LDA, with Bader's charges by critic2 (12 atoms): 166 s on 8 vCPUs (AMD EPYC).", "a crystal's one-shot HSE06 single point in VASP, after one in r²SCAN+rVV10, 3 runs (12 atoms): 105 to 192 s each on 8 vCPUs (AMD EPYC).", "a crystal's HSE06 single point in VASP, after one in r²SCAN+rVV10 (12 atoms): 637 s on 16 vCPUs (AMD EPYC).", "a crystal's single points in VASP, in r²SCAN+rVV10, r²SCAN, PBEsol and the LDA, with Bader's charges by critic2, 2 runs (12 atoms): 176 to 228 s each on 16 vCPUs (AMD EPYC).", "a crystal's HSE06 single point in VASP, after one in r²SCAN+rVV10, 2 runs (12 atoms): 583 to 905 s each on 32 vCPUs (AMD EPYC).", "a molecule's r²SCAN+rVV10 relaxation in VASP, and its single points in the other functionals, 2 runs (2 to 3 atoms): 457 to 496 s each on 16 vCPUs (AMD EPYC)."]}